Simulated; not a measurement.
{"defect": "a vacancy of Si", "passivant": "3 H", "place": "3.4 Å into the Si from interface 1, Si(001) under Si₄O₅N₂", "stack": "Si₄O₅N₂ on Si(001)", "series": ["H at one Si vacancy (at Si94, a vacancy of Si) in a stack of Si₄O₅N₂ on Si(001), by the number of passivating atoms"], "model": "The clean cell has 236 atoms and is 11.5 × 11.5 Å in the plane. It repeats 18 Å of Si and 11 Å of amorphous Si₄O₅N₂, with no vacuum. In the plane the Si has r²SCAN's lattice constant (a = 5.444 Å). The film is one small, fully bonded network of about 2.4 g/cm³, which stands in for the glass. The channel's atoms with one, two and three bonds to O or N number 4, 4 and 1 at interface 1, and 4, 5 and 3 at interface 2. The cell is one of 48 networks that were annealed by switching bonds under a model of springs, with six H atoms on chosen sorts of site. The learned potential PET-MAD relaxed the lowest, and r²SCAN chose among eight for a low energy, a clean gap, a small field in the channel and a usual density. The cell was aged until 47 anneals and pushes with PET-MAD proposed nothing that r²SCAN put 0.01 eV lower. r²SCAN then relaxed its atoms and its period. A real interface has many local structures, and this is only one.", "method": "Plane-wave PAW DFT in our DFT code, with waves that fade out about a cutoff of 510 eV and end at 561, the one k-point (¼, ¼, ¼) and 0.01 eV of Gaussian smearing. The meta-GGA r²SCAN and the screened hybrid HSE06 each relaxed all the atoms, at a fixed lattice. The learned potential PET-MAD, which knows no charge, relaxed 66 starts of the bare defect and 60 with the passivant, and proposed their forms. Rough neutral single points, and then the relaxed states' orbitals, suggested which charges could be stable with the Fermi level between about -0.3 and 1.4 eV on HSE06's scale below. No charge past ±4 was tried, nor past ±2 in a cell that differs from the clean one only by an O atom or an added H. r²SCAN relaxed the likeliest forms, and any that were built by rule, with the charge +2, +1, 0, −1, −2, −3 or −4 when bare and +1, 0 or −1 with the passivant. In each charge that the bare defect or the passivated one held, it also relaxed any new form among the lowest two that another learned potential found from those forms and 32 or more distortions. For the bare and the passivated defect that search had two rounds, whose starts and forms are counted together, repeats included. The second had more and other distortions, and handed up to twice as many forms to r²SCAN. HSE06 relaxed the lowest of them, and further starts. Each charge's lowest state was then solved again with a free spin and a search for lower electronic states. A charge counts only if it stays at the defect, and its periodic images are removed by this study's own solution of Komsa and Pasquarello's model for layered dielectrics. The single points are only of the charges that HSE06 holds. So small a cell can't show a shallow level. A layer's band edges are calculated apart, in the same functional on a k-mesh, and lined up by the potential at its inner atoms. They are the bulk material's, and lack a thin layer's confinement, though a monolayer's are those of the lone sheet. A crystal's have r²SCAN's shift from spin–orbit coupling, which nothing else has, and a glass's lie in the tails of its bands. No energy has vibrations or temperature.", "known_errors": "Against 10 measured activation energies of H₂'s reaction with dangling bonds and of the H's loss, with zero-point terms, HSE06 was 0.35 eV off on average (16% of their size). That missed our marks, but beat predicting no change between like cases. The others' mean misses were: HISS 0.36 eV (17%), r²SCAN 0.39 eV (18%). At the Si and Ge of a channel, its barriers counted from H₂ in the gas were on average 0.33 eV too low (21%), and its energies to free an H atom 0.48 eV too high (18%). Some of the measured barriers count from H₂ dissolved in the oxide, which could move that first error by 0.1 eV (6%) either way. Those are all in Si, SiGe, SiC or SiO₂, and no other material's, passivant's or step's energy was checked. r²SCAN's anharmonic X–H stretches were on average 2.6% from 12 measured ones, some of them on free surfaces. That failed our check, as it did no better between like cases than predicting no change. Against 10 measured levels of dangling bonds at Si and SiC under SiO₂, HSE06 was 0.58 eV off on average (28% of the gap). That failed our check, as it did no better between like cases than predicting no change. On Si its +1/0 levels were on average 0.31 eV too low (28%), and its 0/−1 levels 0.13 eV too high (12%). On SiC those of a C adatom over a second-layer C, which may not be the measured centre, were 2.01 eV too high (62%). Against 46 measured levels of main-group defects in bulk crystals, placed in the middle of such stacks' channels, HSE06 gave a value for 43, and was 0.13 eV off on average (7% of the gap). That missed our marks, but beat predicting no change between like cases. Against 24 measured levels of transition metals placed likewise, HSE06 was 0.18 eV off on average (13% of the gap). That passed our check. Against 9 measured levels in insulators, which are less surely assigned, HSE06 gave a value for 7, and was 0.54 eV off on average (8% of the insulator's calculated gap), mostly too low. That missed our marks, but beat predicting no change between like cases. Against 36 measured valence offsets at insulators, HSE06 was 0.73 eV off on average (36% of their size), mostly too low. That missed our marks, but beat predicting no change between like cases. HSE06's isotropic hyperfine couplings were a median of 22% from 9 measured ones. That missed our marks, but beat predicting no change between like cases. A 4×4 k-mesh moved r²SCAN's formation energies of seven defects by up to 0.03 eV (about 1%) in a stack on Si that is 12 Å wide, and a Si vacancy's by 0.18 eV (about 5%) in one of 11 Å. The search for forms had one round unless the method says two, and it can miss a lower one, above all in a glass. After one round, a harder search put some charge over 0.1 eV lower in r²SCAN in 18 of 70 random defects, by 0.55 eV on average (19% of those formation energies) and up to 1.3. After two, a third round did so in 8 of 50 others, by 0.47 eV on average (23% of those formation energies) and up to 1.0. A state with fewer than two unpaired electrons had our DFT code's light search for lower electronic states, and its standard one lowered none of 180 such states. In 139 defects, VASP's r²SCAN levels on the same structures differed by 0.02 eV on average (0.8% of the first layer's HSE06 gap). In 73 cases drawn at random, a wider search from another seed found a passivated form over 0.1 eV lower in r²SCAN for 21, by up to 3.44 eV (74% of its binding energy). In 69 cases, VASP's r²SCAN binding energy on the same structures differed by 0.03 eV on average (0.5%).", "notes": ["The lone interstitial: In HSE06's charge +1 it brings the new bonds Si75–H237 and Si84–H237. In HSE06's charge −1 it brings the new bond Si75–H237.", "Where a charge has rebonded, that goes into its binding and reaction energies too.", "Bare: In HSE06's charge −3 every held start rebonded, so that the defect left the site at which it was made, or spread into the glass. A level to a charge that stayed includes that rearrangement, which needn't be undone when the carrier returns.", "Bare: In r²SCAN charge +2 lies 0.63 eV lower, by its relaxation alone, once the defect has moved to a site nearby, which isn't counted here.", "Bare: In r²SCAN charge +1 lies 0.58 eV lower, by its relaxation alone, once the defect has moved to a site nearby, which isn't counted here.", "Bare: In r²SCAN charge 0 lies 0.37 eV lower, by its relaxation alone, once the defect has moved to a site nearby, which isn't counted here.", "Bare: In r²SCAN charge −1 lies 0.28 eV lower, by its relaxation alone, once the defect has moved to a site nearby, which isn't counted here.", "Bare: In r²SCAN charge −2 lies 0.20 eV lower, by its relaxation alone, once the defect has moved to a site nearby, which isn't counted here.", "Bare: In charge −2 the atoms ended in different forms in HSE06 and r²SCAN, so part of their difference is one of structure.", "Bare: HSE06's charge 0 has opposed spins, and is a broken-symmetry state.", "Bare: At a level outside the gap of Si, one of the two charges would in time give its carrier to those bands. It stays at the defect here, since this thin cell's gap is wider or its own atoms hold it.", "The interstitial H that some binding energies count from isn't at the named place in every charge. In HSE06 its charge −1 lies 7.4 Å into the Si.", "Bare: In a separate study of the same states, a cell of twice the area moved HSE06's level −1/−2 by -0.13 eV (11% of the gap) and −2/−3 by +0.14 eV (13% of the gap). So the levels aren't converged to better than that."], "conventions": "Edges, levels and orbitals count from each functional's own valence edge of Si, where that layer comes nearest to the bare defect, though a lone interstitial inside that layer counts from the edge at its own place. A built-in field makes that edge vary with depth, which moves any energy that changes the charge. A binding energy is what it takes to remove the passivant, and a reaction energy is negative where passivation gives energy off. An energy at an edge or at mid-gap has the Fermi level there in Si, and each defect in its lowest held charge. Atoms keep their numbers in the clean stack, added ones follow those, and z runs across the layers. Each near atom is at its periodic image nearest the defect, so a bond may cross the cell's edge. An IAO charge is an atom's charge in our DFT code's intrinsic atomic orbitals.", "band_edges_eV": {"HSE06": {"Si": {"valence": 0.0}, "amorphous Si₄O₅N₂": {"valence": -2.5, "conduction": 3.5}}, "HISS": {"Si": {"valence": 0.0, "conduction": 1.41}, "amorphous Si₄O₅N₂": {"valence": -2.83, "conduction": 4.03}}, "TASK": {"Si": {"valence": 0.0, "conduction": 1.0}, "amorphous Si₄O₅N₂": {"valence": -2.38, "conduction": 4.24}}, "r²SCAN": {"Si": {"valence": 0.0, "conduction": 0.76}, "amorphous Si₄O₅N₂": {"valence": -2.11, "conduction": 2.93}}, "G₀W₀ from HSE06, in the bulk crystal, on HSE06's scale, with no like correction to the defect's levels": {"known_error": "G₀W₀'s edges aren't shown to be better than the hybrids'. It has no vertex terms or vibrations, its gap of Si is 1.41 eV, or 26% over the 1.12 measured at room temperature, and a start from r²SCAN made seven crystals' gaps 6 to 15% narrower.", "Si": {"valence": -0.55, "conduction": 0.86}}}, "binding_energy_eV": {"against 3 free H atoms": {"with both in charge +1": {"HSE06": 9.51, "HISS": 9.92, "r²SCAN": 9.58}, "with both in charge 0": {"HSE06": 9.48, "HISS": 9.92, "r²SCAN": 9.58}, "with both in charge −1": {"HSE06": 9.29, "HISS": 9.73, "r²SCAN": 9.39}, "at the valence edge": {"HSE06": 9.51, "HISS": 9.92, "r²SCAN": 9.58}, "at mid-gap": {"HSE06": 9.48, "HISS": 9.92, "r²SCAN": 9.58}, "at the conduction edge": {"HSE06": 9.29, "HISS": 9.73, "r²SCAN": 9.39}}, "against 3 separate atoms of interstitial H, as found at one place 5.5 Å into the Si": {"at the valence edge, where HSE06 gives that the charge +1": {"HSE06": 4.84, "r²SCAN": 5.31}, "at mid-gap, where HSE06 gives that the charge +1": {"HSE06": 6.5, "r²SCAN": 6.44}, "at the conduction edge, where HSE06 gives that the charge −1": {"HSE06": 6.24, "r²SCAN": 6.46}}}, "reaction_energy_at_mid-gap_eV": {"exchanging atoms with H₂ molecules": {"HSE06": -2.69, "HISS": -3.13, "r²SCAN": -2.57}}, "effect on the gap of Si": {"bare, it has a deep level in the gap; with the passivant, it has a deep level in the gap": ["HSE06", "HISS", "TASK", "r²SCAN"]}, "lowest_held_charges_as_the_Fermi_level_rises_through_that_gap": {"bare": {"HSE06": ["+1", "0", "−1"], "HISS": ["+1", "0", "−1"], "TASK": ["0", "−1", "−2"], "r²SCAN": ["0", "−1"]}, "passivated": {"HSE06": ["+1", "0", "−1"], "HISS": ["+1", "0", "−1"], "TASK": ["0", "−1"], "r²SCAN": ["0", "−1"]}}, "charge_transition_levels_eV": {"bare": {"+2/+1": {"HSE06": -0.14, "HISS": -0.06, "TASK": -0.42, "r²SCAN": -0.25}, "+1/0": {"HSE06": 0.08, "HISS": 0.19, "TASK": -0.18, "r²SCAN": -0.1}, "0/−1": {"HSE06": 0.73, "HISS": 1.08, "TASK": 0.54, "r²SCAN": 0.53}}, "passivated": {"+1/0": {"HSE06": 0.11, "HISS": 0.2, "TASK": -0.13, "r²SCAN": -0.09}, "0/−1": {"HSE06": 0.92, "HISS": 1.26, "TASK": 0.85, "r²SCAN": 0.71}}}, "agreement_of_the_functionals": {"spread_of_the_binding_energy_at_mid-gap": "0.44 eV, or 5% of HSE06's binding energy", "all_give_the_reaction_with_the_elements_one_sign": true}, "bare_at_mid-gap_in_HSE06": [{"charge": "0", "net_spin_moment_mu_B": 0, "atoms": [{"atom": "Si104", "bonds_angstrom": {"Si97": 2.385, "Si113": 2.423, "Si112": 2.473}, "bond_angles_degrees": [92.8, 98.2, 109.3], "iao_charge": -0.06, "iao_charge_in_the_clean_stack": -0.08}, {"atom": "Si84", "bonds_angstrom": {"Si77": 2.382, "Si96": 2.406, "Si75": 2.572}, "bond_angles_degrees": [93.3, 103.0, 109.7], "iao_charge": 0.02, "iao_charge_in_the_clean_stack": 0.01}, {"atom": "Si82", "bonds_angstrom": {"Si91": 2.337, "Si74": 2.338, "Si76": 2.342}, "bond_angles_degrees": [109.6, 111.1, 112.6], "iao_charge": -0.04, "iao_charge_in_the_clean_stack": 0.01}, {"atom": "Si102", "bonds_angstrom": {"Si110": 2.34, "Si95": 2.371, "Si111": 2.382}, "bond_angles_degrees": [95.3, 97.5, 122.1], "iao_charge": -0.14, "iao_charge_in_the_clean_stack": -0.08}], "distances_across_the_defect_angstrom": {"Si104–Si84": 2.79, "Si84–Si82": 3.78, "Si104–Si82": 3.87, "Si104–Si102": 3.88, "Si84–Si102": 3.9, "Si82–Si102": 4.21}, "largest_move_of_a_host_atom_angstrom": {"within 5 Å": 0.56, "beyond": 0.21}, "hirshfeld_spins": {"Si102": 0.49, "Si82": -0.48}, "localised_orbitals": [{"eV": -0.11, "spin": "up", "filling": 1.0, "share_on_the_near_atoms": 0.51, "largest_shares": {"Si102": 0.26, "Si114": 0.05, "Si109": 0.04, "Si110": 0.04}}, {"eV": -0.09, "spin": "down", "filling": 1.0, "share_on_the_near_atoms": 0.48, "largest_shares": {"Si82": 0.23, "Si88": 0.04, "Si65": 0.03}}, {"eV": 1.05, "spin": "up", "filling": 0.0, "share_on_the_near_atoms": 0.68, "largest_shares": {"Si82": 0.3, "Si104": 0.08, "Si84": 0.06}}, {"spin": "down", "filling": 0.0, "share_on_the_near_atoms": 0.65, "largest_shares": {"Si102": 0.26, "Si84": 0.08, "Si104": 0.07, "Si75": 0.04}}, {"eV": 1.26, "spin": "up", "filling": 0.0, "share_on_the_near_atoms": 0.58, "largest_shares": {"Si84": 0.15, "Si104": 0.1, "Si82": 0.08, "Si75": 0.07}}], "included_correction_for_periodic_images_eV": 0.0}], "passivated_in_HSE06": [{"charge": "+1", "net_spin_moment_mu_B": 0, "atoms": [{"atom": "H237", "bonds_angstrom": {"Si104": 1.487}, "iao_charge": -0.1}, {"atom": "H238", "bonds_angstrom": {"Si82": 1.492}, "iao_charge": -0.09}, {"atom": "H239", "bonds_angstrom": {"Si102": 1.48}, "iao_charge": -0.09}, {"atom": "Si104", "bonds_angstrom": {"H237": 1.487, "Si97": 2.326, "Si113": 2.341, "Si112": 2.343}, "bond_angles_degrees": [103.1, 103.4, 105.5, 110.9, 116.6, 117.8], "iao_charge": 0.03, "iao_charge_in_the_clean_stack": -0.08}, {"atom": "Si84", "bonds_angstrom": {"Si77": 2.312, "Si75": 2.359, "Si96": 2.367}, "bond_angles_degrees": [111.4, 119.9, 122.5], "iao_charge": 0.23, "iao_charge_in_the_clean_stack": 0.01}, {"atom": "Si82", "bonds_angstrom": {"H238": 1.492, "Si76": 2.342, "Si74": 2.343, "Si91": 2.363}, "bond_angles_degrees": [104.9, 107.6, 109.0, 110.1, 112.2, 112.6], "iao_charge": 0.1, "iao_charge_in_the_clean_stack": 0.01}, {"atom": "Si102", "bonds_angstrom": {"H239": 1.48, "Si110": 2.351, "Si111": 2.359, "Si95": 2.369}, "bond_angles_degrees": [97.2, 98.4, 108.6, 112.9, 114.3, 124.0], "iao_charge": 0.02, "iao_charge_in_the_clean_stack": -0.08}], "distances_across_the_defect_angstrom": {"Si104–Si82": 4.25, "Si104–Si84": 4.27, "Si84–Si82": 4.3, "Si104–Si102": 4.3, "Si82–Si102": 4.32, "Si84–Si102": 4.51}, "new_bonds_angstrom": {"Si82–H238": 1.49, "Si102–H239": 1.48, "Si104–H237": 1.49}, "largest_move_of_a_host_atom_angstrom": {"within 5 Å": 0.45, "beyond": 0.08}, "localised_orbitals": [{"eV": 0.34, "spin": "both", "filling": 0.0, "share_on_the_near_atoms": 0.66, "largest_shares": {"Si84": 0.39}}], "included_correction_for_periodic_images_eV": 0.04}, {"charge": "0", "net_spin_moment_mu_B": 1, "atoms": [{"atom": "H237", "bonds_angstrom": {"Si104": 1.485}, "iao_charge": -0.09}, {"atom": "H238", "bonds_angstrom": {"Si82": 1.489}, "iao_charge": -0.08}, {"atom": "H239", "bonds_angstrom": {"Si102": 1.479}, "iao_charge": -0.09}, {"atom": "Si104", "bonds_angstrom": {"H237": 1.485, "Si97": 2.327, "Si112": 2.337, "Si113": 2.341}, "bond_angles_degrees": [102.9, 103.8, 105.6, 111.6, 115.9, 117.3], "iao_charge": 0.02, "iao_charge_in_the_clean_stack": -0.08}, {"atom": "Si84", "bonds_angstrom": {"Si77": 2.331, "Si75": 2.366, "Si96": 2.379}, "bond_angles_degrees": [106.5, 113.8, 117.2], "iao_charge": -0.03, "iao_charge_in_the_clean_stack": 0.01}, {"atom": "Si82", "bonds_angstrom": {"H238": 1.489, "Si76": 2.345, "Si74": 2.346, "Si91": 2.353}, "bond_angles_degrees": [104.9, 107.6, 109.8, 110.1, 111.9, 112.2], "iao_charge": 0.1, "iao_charge_in_the_clean_stack": 0.01}, {"atom": "Si102", "bonds_angstrom": {"H239": 1.479, "Si110": 2.349, "Si111": 2.362, "Si95": 2.369}, "bond_angles_degrees": [97.3, 98.1, 107.9, 113.0, 115.0, 124.2], "iao_charge": 0.02, "iao_charge_in_the_clean_stack": -0.08}], "distances_across_the_defect_angstrom": {"Si84–Si82": 4.04, "Si104–Si84": 4.05, "Si104–Si82": 4.24, "Si84–Si102": 4.25, "Si82–Si102": 4.3, "Si104–Si102": 4.31}, "new_bonds_angstrom": {"Si82–H238": 1.49, "Si102–H239": 1.48, "Si104–H237": 1.48}, "largest_move_of_a_host_atom_angstrom": {"within 5 Å": 0.22, "beyond": 0.08}, "hirshfeld_spins": {"Si84": 0.52}, "hyperfine_couplings_MHz": [{"atom": "Si84", "isotope": "Si-29", "isotropic": -285.3, "principal_values": [-420.0, -218.5, -217.4]}, {"atom": "Si88", "isotope": "Si-29", "isotropic": -35.5, "principal_values": [-43.3, -31.9, -31.2]}, {"atom": "Si72", "isotope": "Si-29", "isotropic": -33.1, "principal_values": [-42.1, -29.1, -28.0]}, {"atom": "Si82", "isotope": "Si-29", "isotropic": -28.1, "principal_values": [-32.0, -26.8, -25.5]}], "localised_orbitals": [{"eV": -0.09, "spin": "up", "filling": 1.0, "share_on_the_near_atoms": 0.5, "largest_shares": {"Si84": 0.25, "Si72": 0.04, "Si71": 0.04}}, {"eV": 1.27, "spin": "down", "filling": 0.0, "share_on_the_near_atoms": 0.64, "largest_shares": {"Si84": 0.32}}], "included_correction_for_periodic_images_eV": 0.0, "near_atoms_angstrom": {"H237": [0.41, 0.94, 0.31], "H239": [0.09, -0.76, 0.89], "H238": [-0.63, -0.12, -1.02], "Si104": [0.2, 2.13, 1.17], "Si102": [0.15, -2.17, 1.34], "Si82": [-1.91, -0.06, -1.79], "Si84": [2.13, 0.03, -1.7], "Si112": [-1.83, 2.22, 2.32], "Si91": [-3.74, -0.11, -0.32], "Si95": [0.1, -3.77, -0.4], "Si113": [2.02, 2.04, 2.63], "Si97": [0.09, 3.94, -0.29], "O207": [1.77, 0.62, 3.48], "Si96": [3.96, 0.11, -0.18], "Si110": [-1.94, -2.7, 2.29], "Si76": [-1.86, 1.9, -3.08], "Si77": [1.97, 1.91, -3.07], "Si75": [1.99, -1.85, -3.12], "Si74": [-1.89, -1.98, -3.14], "Si111": [2.22, -2.76, 2.29], "O224": [-2.24, -1.7, 3.56], "Si87": [1.98, 3.82, -1.7], "Si108": [4.05, 2.03, 1.35]}}, {"charge": "−1", "net_spin_moment_mu_B": 0, "atoms": [{"atom": "H237", "bonds_angstrom": {"Si104": 1.476}, "iao_charge": -0.07}, {"atom": "H238", "bonds_angstrom": {"Si84": 1.491}, "iao_charge": -0.06}, {"atom": "H239", "bonds_angstrom": {"Si102": 1.478}, "iao_charge": -0.08}, {"atom": "Si104", "bonds_angstrom": {"H237": 1.476, "Si97": 2.328, "Si112": 2.328, "Si113": 2.342}, "bond_angles_degrees": [104.2, 104.6, 106.6, 111.2, 113.1, 117.0], "iao_charge": 0.02, "iao_charge_in_the_clean_stack": -0.08}, {"atom": "Si84", "bonds_angstrom": {"H238": 1.491, "Si77": 2.345, "Si75": 2.371, "Si96": 2.384}, "bond_angles_degrees": [100.8, 105.9, 107.1, 112.3, 112.6, 117.0], "iao_charge": 0.09, "iao_charge_in_the_clean_stack": 0.01}, {"atom": "Si82", "bonds_angstrom": {"Si91": 2.352, "Si76": 2.36, "Si74": 2.361}, "bond_angles_degrees": [101.8, 102.1, 103.6], "iao_charge": -0.29, "iao_charge_in_the_clean_stack": 0.01}, {"atom": "Si102", "bonds_angstrom": {"H239": 1.478, "Si110": 2.348, "Si111": 2.362, "Si95": 2.369}, "bond_angles_degrees": [97.2, 97.9, 107.5, 113.2, 115.6, 124.3], "iao_charge": 0.03, "iao_charge_in_the_clean_stack": -0.08}], "distances_across_the_defect_angstrom": {"Si84–Si82": 3.76, "Si104–Si82": 3.96, "Si82–Si102": 3.98, "Si104–Si84": 4.11, "Si84–Si102": 4.23, "Si104–Si102": 4.31}, "new_bonds_angstrom": {"Si84–H238": 1.49, "Si102–H239": 1.48, "Si104–H237": 1.48}, "largest_move_of_a_host_atom_angstrom": {"within 5 Å": 0.23, "beyond": 0.06}, "localised_orbitals": [{"eV": 0.56, "spin": "both", "filling": 1.0, "share_on_the_near_atoms": 0.7, "largest_shares": {"Si82": 0.34, "Si91": 0.06, "H238": 0.06, "Si74": 0.05}}], "included_correction_for_periodic_images_eV": 0.05}], "hydrogen's_vibrations_in_r²SCAN": {"charge": "0", "stretches_with_only_that_bond's_atoms_moving_per_cm": [{"bond": "Si102–H239", "length_angstrom": 1.479, "with_H": {"harmonic": 2239, "anharmonic_fundamental": 2164}, "with_D": {"harmonic": 1611, "anharmonic_fundamental": 1572}}], "harmonic_modes_of_its_H_with_all_other_atoms_held_per_cm": [523, 555, 566, 603, 629, 651, 2124, 2153, 2206], "their_zero_point_energy_eV": {"H": 0.621, "D": 0.439}}, "higher_forms_with_the_passivant": {"charge +1": {"r²SCAN": [{"eV_higher": 0.09, "net_spin_moment_mu_B": 0, "new_bonds_angstrom": {"Si84–H238": 1.49, "Si102–H239": 1.48, "Si104–H237": 1.48}}, {"eV_higher": 0.19, "net_spin_moment_mu_B": 0, "new_bonds_angstrom": {"Si82–H238": 1.48, "Si84–H239": 1.48, "Si104–H237": 1.48}}, {"eV_higher": 0.35, "net_spin_moment_mu_B": 0, "new_bonds_angstrom": {"Si82–H238": 1.48, "Si84–H237": 1.48}}, {"eV_higher": 1.3, "net_spin_moment_mu_B": 0, "new_bonds_angstrom": {"Si82–H238": 1.49, "Si102–H239": 1.66, "Si104–H237": 1.48, "Si110–H239": 1.77}, "broken_bonds_angstrom": {"Si102–Si110": 3.29}}]}, "charge 0": {"HSE06": [{"eV_higher": 0.05, "net_spin_moment_mu_B": 1, "new_bonds_angstrom": {"Si84–H238": 1.49, "Si102–H239": 1.48, "Si104–H237": 1.48}}], "r²SCAN": [{"eV_higher": 0.06, "net_spin_moment_mu_B": 1, "new_bonds_angstrom": {"Si84–H238": 1.49, "Si102–H239": 1.48, "Si104–H237": 1.48}}, {"eV_higher": 0.11, "net_spin_moment_mu_B": 1, "new_bonds_angstrom": {"Si82–H238": 1.48, "Si84–H237": 1.48}}, {"eV_higher": 0.15, "net_spin_moment_mu_B": 1, "new_bonds_angstrom": {"Si82–H239": 1.48, "Si84–H238": 1.48, "Si104–H237": 1.48}}, {"eV_higher": 1.4, "net_spin_moment_mu_B": 1, "new_bonds_angstrom": {"Si82–H238": 1.49, "Si84–Si102": 2.6, "Si104–H237": 1.49, "Si110–H239": 1.51}, "broken_bonds_angstrom": {"Si102–Si110": 3.56}}]}, "charge −1": {"r²SCAN": [{"eV_higher": 0.09, "net_spin_moment_mu_B": 0, "new_bonds_angstrom": {"Si82–H238": 1.48, "Si84–H237": 1.47, "Si102–H239": 1.51}}, {"eV_higher": 0.16, "net_spin_moment_mu_B": 0, "new_bonds_angstrom": {"Si82–H238": 1.48, "Si84–H239": 1.47, "Si104–H237": 1.48}}, {"eV_higher": 1.36, "net_spin_moment_mu_B": 0, "new_bonds_angstrom": {"Si82–H238": 1.49, "Si104–H237": 1.48, "Si110–H239": 1.52}, "broken_bonds_angstrom": {"Si102–Si110": 3.21}}]}}, "run_times": ["r²SCAN relaxation in our DFT code, 93 runs (235 to 237 atoms): 60 to 2,539 s each on 16 vCPUs (AMD EPYC, AMD EPYC 9755, AMD EPYC 9R45, Intel Xeon, Intel Xeon 6975P-C).", "search of the defect's forms with the learned potential PET-MAD, 6 runs (235 to 238 atoms): 259 to 375 s each on 16 vCPUs (AMD EPYC, Intel Xeon).", "r²SCAN single point with a search for lower states in our DFT code, 11 runs (235 to 237 atoms): 93 to 766 s each on 16 vCPUs (AMD EPYC, Intel Xeon).", "r²SCAN rough single points on the proposed forms in our DFT code, 16 runs (235 to 238 atoms): 21 to 387 s each on 16 vCPUs (AMD EPYC, AMD EPYC 9755, Intel Xeon, Intel Xeon 6975P-C).", "relaxations with a learned potential, and not DFT, 24 runs (235 to 238 atoms): 3 to 19 s each on one shared H100.", "HSE06 relaxation in our DFT code, 4 runs (236 to 237 atoms): 244 to 1,183 s each on 16 vCPUs (AMD EPYC, Intel Xeon).", "HSE06 single point with a search for lower states in our DFT code (236 atoms): 29 s on one H200.", "HSE06 relaxation in our DFT code, 15 runs (235 to 238 atoms): 15 to 26 s each on one H100.", "HSE06 single point with a search for lower states in our DFT code, 9 runs (235 to 238 atoms): 30 to 45 s each on one H100.", "HISS single point with a search for lower states in our DFT code, 9 runs (235 to 238 atoms): 44 to 80 s each on one H100.", "HISS single point with a search for lower states in our DFT code (236 atoms): 48 s on one H200.", "TASK single point with a search for lower states in our DFT code, 9 runs (235 to 238 atoms): 12 to 18 s each on one H100.", "TASK single point with a search for lower states in our DFT code (236 atoms): 90 s on 16 vCPUs (AMD EPYC).", "r²SCAN relaxation in our DFT code, 28 runs (238 atoms): 10 to 30 s each on one H100.", "r²SCAN single point with a search for lower states in our DFT code, 3 runs (238 atoms): 22 to 23 s each on one H100.", "r²SCAN displacements of hydrogen in our DFT code (238 atoms): 2,254 s on 16 vCPUs (Intel Xeon Platinum 8488C).", "HSE06 single point with a search for lower states in our DFT code, 3 runs (237 atoms): 713 to 1,080 s each on 32 vCPUs (Intel Xeon)."]}